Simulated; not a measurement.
{"formula": "C24H28LiN8PrS4", "space_group": "I-4", "property": "orbital make-up of the electronic states", "method": {"name": "r²SCAN+rVV10, with Löwdin's projections of the states", "program": "our DFT code", "known_error": "In our tests on 61 crystals, our DFT code and VASP agreed within 0.05 eV on a centre and 1 point on a share nine times in ten, but another choice of orbitals often changes a share by 10 to 60% of itself, and typically moves a centre by 0.1 eV, or by 0.3 for an early metal's d and 0.7 for a metal's p."}, "notes": ["Our DFT code projects the states on free atoms' orbitals, made orthogonal by Löwdin's method, and our own script averages over energy, so counts and shares are approximate.", "A shell's centre is the mean energy of the middle 80% of its filled states, over all its element's atoms, and its marks are the means around their 10% and 90% points. Its count includes its share of the bonds, so a formally empty shell has one too.", "What a shell has below the lowest energy that is counted, as in the 2s bands of N, O and F, is left out, so its count can be short.", "Energies are from the valence-band top, and states are counted down to −12 eV. A shell may have gaps between its marks, so its centre is a mean and needn't be a level. Weight in a distant band can pull a mark far out, and the centre too.", "The shares of the highest filled and the lowest empty state are means over any states that are degenerate with them. Those within 0.3 eV can differ, since a flatter band nearby can outweigh that state.", "The rest of the states lies in shells that aren't named, such as most elements' outer s, or in no orbital, as between the atoms. Most metals' empty p shells aren't projected on, so their neighbours' counts and shares take in part of that weight.", "The d shell of Pr is wide enough to take in part of the neighbours' states, so its weight in the filled states can be too high.", "The remaining notes are on the crystal's structure and ground state.", "Pr is calculated as trivalent, with its 4f electrons held in the core, so their moment and levels are left out. Its PAW file is pslibrary's, regenerated with an added f projector that was set by agreement with VASP.", "The gap in r²SCAN+rVV10 is usually too narrow, but the 4f levels that are left out, above all Pr's and Tb's, can really lie inside a wide gap, and make the real one narrower still."], "caution": "The crystal's structure or ground state is in some doubt; see the notes after the results.", "values": {"filled_shells": {"Pr 5d": {"electrons_per_atom": 1.5, "centre_eV": -2.01, "lower_mark_eV": -6.2, "upper_mark_eV": -0.7}, "C 2p": {"electrons_per_atom": 2.7, "centre_eV": -5.37, "lower_mark_eV": -8.9, "upper_mark_eV": -2.3}, "N 2p": {"electrons_per_atom": 3.6, "centre_eV": -4.31, "lower_mark_eV": -9.8, "upper_mark_eV": -1.3}, "H 1s": {"electrons_per_atom": 0.6, "centre_eV": -5.47, "lower_mark_eV": -8.9, "upper_mark_eV": -3.5}, "S 3p": {"electrons_per_atom": 4.4, "centre_eV": -1.36, "lower_mark_eV": -4.9, "upper_mark_eV": -0.2}}, "shares_within_0.3_eV_of_the_valence_band_top_percent": {"S 3p": 65, "C 2p": 17, "N 2p": 15, "H 1s": 1, "the rest": 2}, "shares_within_0.3_eV_of_the_conduction_band_bottom_percent": {"C 2p": 54, "Pr 5d": 20, "N 2p": 16, "H 1s": 6, "the rest": 3}, "shares_of_the_highest_filled_state_percent": {"S 3p": 58, "C 2p": 24, "N 2p": 16, "Pr 5d": 1, "H 1s": 1, "the rest": 1}, "shares_of_the_lowest_empty_state_percent": {"C 2p": 54, "Pr 5d": 19, "N 2p": 15, "H 1s": 8, "the rest": 3}}, "structure": {"cell": {"a": 10.657, "c": 12.724}, "sites": [["Li", "2a", 0, 0, 0], ["Pr", "2c", 0, 0.5, 0.25], ["C", "8g", 0.0277, 0.1509, 0.7981], ["C", "8g", 0.063, 0.1599, 0.6932], ["C", "8g", 0.1006, 0.8092, 0.8298], ["C", "8g", 0.0824, 0.7746, 0.1595], ["C", "8g", 0.1113, 0.78, 0.4477], ["C", "8g", 0.1176, 0.8189, 0.3356], ["N", "8g", 0.0815, 0.7369, 0.2616], ["N", "8g", 0.1064, 0.1071, 0.872], ["H", "8g", -0.0024, 0.1941, 0.635], ["H", "8g", 0.0241, 0.729, 0.4624], ["H", "8g", 0.1292, 0.849, 0.9047], ["H", "8g", 0.1017, 0.7073, 0.8398], ["H", "8g", 0.1669, 0.1689, 0.2308], ["H", "8g", 0.1187, 0.8617, 0.4988], ["H", "8g", 0.1878, 0.7156, 0.467], ["S", "8g", 0.0467, 0.6604, 0.0687]], "relaxed_in": "r²SCAN+rVV10", "starting_structure": "a measured one from the Crystallography Open Database"}, "ground_state": {"method": "r²SCAN+rVV10", "program": "our DFT code", "energy_above_hull_meV_per_atom": 163, "magnetic_order_without_4f_moments": "none"}, "notes_on_the_results": {"notes": ["The remaining notes are on the crystal's structure and ground state.", "The crystal's relaxation moved far from the starting structure.", "Its volume ends 12% smaller and its cell's c ends 8% shorter than in the measured structure from which it began, which is beyond the usual error."]}, "run_times": {"this_property": ["Our DFT code, r²SCAN+rVV10 single point with density of states (66 atoms, 4×4×4 k-mesh, 8×8×8 k-mesh for the density of states): 3.0 min on 16 vCPUs (AMD EPYC)."]}}